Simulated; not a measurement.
{"formula": "BaAl(BO3)F2", "space_group": "P6_3/m", "property": "Bader charges", "method": {"name": "r²SCAN, with Bader's analysis of the density", "program": "our DFT code", "known_error": "In our tests on over 100 crystals, our DFT code's and VASP's mean charges of an element differed by 0.01 e in the median, and by about 0.3 e at most, in perchlorates, where our DFT code's match a calculation with all the electrons."}, "notes": ["A Bader charge is not an oxidation state: in a salt it's usually smaller, and in an alloy it also counts how the atoms share the space.", "Our own script averages the atoms' charges, and gives any maximum of the density on a bond between two like atoms of a non-metal or metalloid to those atoms.", "The remaining notes are on the crystal's structure and ground state.", "The gap in r²SCAN is typically 20 to 30% too narrow, by our tests."], "structure": {"cell": {"a": 4.887, "c": 9.372}, "sites": [["Ba", "2b", 0, 0, 0], ["Al", "2c", "1/3", "2/3", 0.25], ["B", "2d", "2/3", "1/3", 0.25], ["O", "6h", 0.3829, 0.0555, 0.25], ["F", "4f", "1/3", "2/3", 0.0538]], "relaxed_in": "r²SCAN", "starting_structure": "a calculated one from the Materials Project"}, "values": {"mean_charges_e": {"Ba": 1.72, "Al": 2.59, "B": 2.42, "O": -1.65, "F": -0.89}, "mean_basin_volumes_Å3": {"Ba": 22.7, "Al": 3.3, "B": 1.4, "O": 14.2, "F": 13.4}}, "ground_state": {"method": "r²SCAN", "program": "our DFT code", "energy_above_hull_meV_per_atom": 0, "magnetic_order": "none"}, "run_times": {"this_property": ["Our DFT code, r²SCAN single point with Bader charges (16 atoms, 256 k-points): 20 s on 4 vCPUs (AMD EPYC)."]}}